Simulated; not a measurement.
{"formula": "Na3TaSe2S2", "space_group": "Fmm2", "property": "refractive index and optical absorption", "method": {"name": "r²SCAN+rVV10 by independent particles, moved to HSE06's gap, without excitons, local fields, phonons or spin–orbit coupling", "program": "dft", "known_error": "In our tests on 54 crystals with direct gaps over 1.2 eV, it missed the refractive index measured below the gap by 3% on average, while Abbe numbers were about a quarter too high, and absorption near the edge was often only half the measured."}, "notes": ["The onsets share the error of HSE06's gap. In our tests on 150 semiconductors to which it gave 1 to 4 eV, HSE06 missed the measured gap by 0.3 eV on average, and was up to about 1 eV too narrow in ionic ones.", "Coordinates of k are in the reciprocal axes of the conventional cell.", "The remaining notes are on the crystal's structure and ground state.", "The gap in r²SCAN+rVV10 is typically 20 to 30% too narrow, by our tests."], "values": {"refractive_index_at_long_wavelengths": 2.3, "electronic_permittivity": 5.29, "refractive_index_at_589_nm": 2.49, "refractive_index_at_589_nm_by_polarisation": {"along a": 2.47, "along b": 2.54, "along c": 2.45}, "birefringence_at_long_wavelengths": 0.05, "birefringence_at_589_nm": 0.084, "abbe_number": null, "onset_of_direct_absorption_at_1_per_μm_eV": 2.72, "onset_above_band_gap_eV": 0.04, "onset_of_direct_absorption_at_10_per_μm_eV": 3.11, "direct_absorption_at_589_nm_per_μm": 0, "efficiency_of_an_ideal_solar_cell_0.5_μm_thick_by_direct_absorption_percent": 8.3}, "structure": {"cell": {"a": 9.432, "b": 10.893, "c": 7.479}, "sites": [["Na", "4a", 0, 0, 0], ["Na", "8b", 0.25, 0.25, 0.092], ["Ta", "4a", 0, 0, 0.5074], ["Se", "8c", 0, 0.1901, 0.3361], ["S", "8d", 0.1918, 0, 0.687]], "relaxed_in": "r²SCAN+rVV10", "starting_structure": "a calculated one, made by putting other elements into a structure from the Materials Project or the Crystallography Open Database and relaxing it with the learned potential PET-OMat"}, "ground_state": {"method": "r²SCAN+rVV10", "program": "dft", "energy_above_hull_meV_per_atom": 16, "magnetic_order": "none"}, "notes_on_the_results": {"notes": ["Every transition is moved up by 0.52 eV, which makes the least direct gap 2.68 eV, as in HSE06. That is also its band gap.", "The transition across r²SCAN+rVV10's least direct gap, at the zone-boundary point k = (0, 0, 1), is weak: its Kane energy 2|p|²/m is 0.82 eV, as a mean over polarisations (0.00 along a, 2.5 along b and 0.00 along c). The first transition at that point whose mean Kane energy is 1 eV or more lies 0.33 eV higher.", "Some polarisation reaches 1 per μm at 2.68 eV, and at 2.92 eV all of them do, a spread of 0.24 eV. By axis, it is first reached at 2.81 eV along a, 2.68 eV along b and 2.92 eV along c.", "Up to 10 eV, the mean ε₂, smoothed by 0.1 eV, has peaks of 6.5 at 4.5 eV, 7.3 at 5.5 eV, 4.9 at 7.7 eV and 4.6 at 9.2 eV.", "The mean index rises by 0.2021 from 656 to 486 nm, for an Abbe number of 7.4, which doesn't count, since the crystal absorbs at or near those wavelengths.", "Sunlight (AM1.5G) offers 4.2 mA/cm² above the band gap of 2.68 eV, of which a film 500 nm thick on a mirror, with no reflection at its front, absorbs 3.8. With only the radiative loss of a perfect absorber with that gap, a film's efficiency would be 8.3%."]}, "run_times": {"this_property": ["HSE06 single point (8 atoms, 4×4×4 k-mesh): 13 s on 16 vCPUs (AMD EPYC).", "r²SCAN+rVV10 single point with independent-particle optics (8 atoms, 105 k-points, 83 bands, k·p interpolation between the k-points): 58 s on 4 vCPUs (Intel Xeon).", "r²SCAN+rVV10 single point with independent-particle optics (8 atoms, 105 k-points, 1 k-point for the optics, 20 empty bands): 40 s on 4 vCPUs (Intel Xeon).", "Together these used 10 vCPU-minutes."]}}